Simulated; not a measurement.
{"formula": "Ca2LaNbO6", "space_group": "Pc", "property": "point defect", "of": {"defect": "W on Nb's site"}, "method": {"name": "r²SCAN supercell at one k-point, searched from several starting structures in PBEsol, relaxed in VASP, given its energies by single points in our DFT code, corrected for its size, and set against HSE06's band edges", "program": "VASP 6.6.1 for the supercells' structures, with our DFT code for their energies, our DFT code for the band edges and the permittivity, and pydefect 0.10.1 for the correction", "known_error": "Twenty donors' levels were 0.15 eV from measured ones on average, but the seven deeper than 0.1 eV were 0.4 off and the worst 1.4; formation energies were 0.5 eV off for Schottky and Frenkel pairs, nearly all in halides, and a like calculation of neutral oxygen vacancies was 0.8 eV off. All those tests but the oxygen vacancies' had VASP's energies for the supercells, and not our DFT code's. The cells weren't relaxed again in our DFT code, which would usually change the energies only slightly. A capture's relaxation and emission peak are more sensitive to that."}, "notes": ["Charges from +1 to −1 were calculated, in a supercell of 80 atoms whose images lie 11.3 Å apart. There, at one mean-value k-point, away from Γ, VASP relaxed nine defect structures with PBEsol, and then, with r²SCAN, the best at each charge that the defect held. A relaxation stops, often at its first step in the second functional, once it is predicted to gain under 4 meV more in the first or 8 meV in the second, and that gain is counted. One that runs out of steps may have up to 50 meV left. The size correction (after Kumagai and Oba) uses a static permittivity of 25 to 46 by axis.", "Where W has a partly filled d or f shell, its levels are less sure, since r²SCAN misplaces such a shell.", "Spin–orbit coupling is left out, though it is strong in the 5d shell of W, so any level or spin that involves that shell is less sure.", "The remaining notes are on the crystal's structure and ground state.", "In a wide-gap oxide of Ti, V, Nb, Ta, Mo or W, the gap in r²SCAN is typically 0 to 15% below the measured edge of absorption, by our tests."], "caution": "Some of these results are doubtful; see the notes after them.", "structure": {"cell": {"a": 5.658, "b": 5.903, "c": 9.924, "beta": 124.66}, "sites": [["Ca", "2a", 0, 0.1942, 0], ["Ca", "2a", 0.2284, 0.2478, 0.7461], ["La", "2a", 0.461, 0.3036, 0.4913], ["Nb", "2a", 0.7265, 0.2474, 0.2437], ["O", "2a", 0.0674, 0.0676, 0.2998], ["O", "2a", 0.3893, 0.4273, 0.1934], ["O", "2a", 0.4823, 0.0314, 0.6762], ["O", "2a", 0.617, 0.2978, 0.0165], ["O", "2a", 0.8454, 0.1949, 0.4751], ["O", "2a", 0.9694, 0.4706, 0.8139]], "relaxed_in": "r²SCAN", "starting_structure": "a guess, made by putting other elements into another crystal's structure, and relaxing or resizing it with learned potentials"}, "values": {"host_band_gap_eV": 5.1, "stable_charges": [1, 0, -1], "transition_levels": [{"charges": "+1/0", "above_valence_band_eV": 4.08, "below_conduction_band_eV": 1.02}, {"charges": "0/-1", "above_valence_band_eV": 4.51, "below_conduction_band_eV": 0.59}], "formation_energy_with_fermi_level_at_valence_band_top_eV": {"+1": -3.35, "0": 0.73, "-1": 5.24}, "formation_energy_with_fermi_level_in_mid_gap_eV": -0.8, "growth_for_these_energies": {"favours_the_defect": "most", "chemical_potentials_from_elements_at_0_K_eV": {"W": 0.0, "Nb": -2.13}, "in_equilibrium_with": ["elemental W", "solid CaO from the Materials Project", "solid La₃NbO₇ from the Materials Project", "solid Ca₃WO₆ from the Materials Project"]}, "unpaired_electrons": {"+1": 0, "0": 1, "-1": 2}, "capture_of_a_carrier": {"charge_before": 0, "captures": "hole", "zero_phonon_line_eV": 4.08, "relaxation_energy_eV": null, "mean_phonon_energy_meV": null, "huang_rhys_factor": null, "classical_barrier_to_nonradiative_capture_eV": null, "emission_peak_if_radiative_eV": null, "emission_width_at_300_K_eV": null}}, "ground_state": {"method": "r²SCAN", "program": "our DFT code", "energy_above_hull_meV_per_atom": 0, "magnetic_order": "none"}, "notes_on_the_results": {"notes": ["Aligned by the mean electrostatic potential, HSE06's valence-band top lies 0.72 eV below r²SCAN's, and its conduction-band bottom 0.42 eV above r²SCAN's, whose gap is 3.96 eV with the supercell's settings. Unless it is said below, a deep level stays put while those edges move, so its depth changes by that edge's shift.", "The formation energies and levels are from single points in our DFT code with r²SCAN, at the same k-point, on the structures that VASP relaxed: the perfect cell's and the defect's at charges of +1, 0 and −1. The elements' energies are our DFT code's too, as the chemical potentials are. The structures, the spins, the orbitals that decide which states count and the relaxation that follows a capture are VASP's. So are r²SCAN's own gap and band edges above, and the energy by which the perfect crystal traps a carrier, which therefore compares only roughly with the energies here.", "At a charge of +1, it has 6 O at 1.93 Å, where Nb had 6 O at 1.98 to 2.02 Å. At a charge of 0, with one unpaired electron and 79% of the atoms' spin on one W, it has 6 O at 1.97 to 2.00 Å, where Nb had 6 O at 1.98 to 2.02 Å. At a charge of −1, with two unpaired electrons and 79% of the atoms' spin on one W, it has 6 O at 2.02 to 2.06 Å, where Nb had 6 O at 1.98 to 2.02 Å.", "At a charge of 0 the defect can capture a hole from the valence-band top, which frees 4.08 eV. The energy that the atoms then give to phonons is too sensitive to the small forces that were left on the initial structure, so it isn't given, and nor is what follows from it. Any error in HSE06's gap passes into these energies. Transitions within W's own d or f shells weren't calculated. The hole is taken from its band's edge, though by this method it first traps itself in this crystal, by 0.72 eV, which would lower the zero-phonon line by as much.", "O₂ is taken as no richer than at 1000 K and 1 bar, and all else is at 0 K. With the Fermi level less than 3.35 eV above the valence-band top its energy is below zero, so it would form until it had pushed the Fermi level back.", "By this method, the last electron at a charge of −1 is bound hardly more deeply, if at all, than one that traps itself in the perfect crystal, which gains 0.62 eV with its self-interaction avoided. So it may belong or pass to the host, and that charge may not be stable. Each charge's spin was chosen at a k-point that splits degenerate levels, and in PBEsol unless another came close there, so a higher one may be the true one. Only the nearest neighbours are listed, so longer bonds may be left out. In such a compound of Nb, HSE06's gap may be too wide as well as too narrow, and the levels' depths err with it. The edges' error also passes into the formation energies of charged states, and of those with a shallow or localised carrier."]}, "run_times": {"this_property": ["Our DFT code, r²SCAN single point (20 atoms, 36 k-points): 14 s on 4 vCPUs (AMD EPYC).", "Our DFT code, HSE06 single point with band energies (20 atoms, 24 k-points, bands at 3 k-points): 99 s on 16 vCPUs (AMD EPYC).", "Our DFT code, r²SCAN single point with band energies (20 atoms, 80 k-points, bands at 4 k-points): 27 s on 4 vCPUs (AMD EPYC).", "Our DFT code, r²SCAN DFPT Γ-point phonons, permittivity and Born charges with their ground state (20 atoms, 36 k-points, further k-points of its own for the field's response): 48 s on 16 vCPUs (AMD EPYC).", "pydefect, finite-size charge corrections, 11 runs: 3 to 4 s each on 4 vCPUs (AMD EPYC), summing to 35 s.", "Our DFT code, r²SCAN single point, 4 runs (80 atoms, 1 k-point): from 72 s (spin-polarised) to 85 s on 4 vCPUs (Intel Xeon), summing to 5.3 min.", "Its runs, timed or not, include those on the perfect crystal, and any on an element, but not those behind its hull of competing phases."]}}